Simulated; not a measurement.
{"formula": "CuBS2", "space_group": "I-42d", "property": "core-level shift in X-ray photoemission", "of": {"line": "S 2p", "reference": "2H-TaS₂, in space group 194"}, "method": {"name": "r²SCAN without spin–orbit coupling, with a core electron taken out of one atom in a supercell of 64 atoms, and the valence electrons relaxed (ΔSCF). Our own script subtracts the reference crystal's result", "program": "VASP 6.6.1, with our DFT code and pydefect 0.10.1 for a charged supercell's images", "known_error": "In our tests on 31 lines of mostly covalent crystals with a gap and no oxygen or halogen, it missed the measured shifts by 0.3 eV on average, usually too high, and by about 0.9 in diamond, AlN and ZnS, while in ionic oxides most shifts were about 1 eV too high."}, "notes": ["The hole leaves the supercell charged. The screening part includes a correction of +0.28 eV for its periodic images, with the electrons' permittivity of 7.6 to 7.9 that our DFT code gives in r²SCAN.", "Counted from the valence band's top, as the known error's measurements of such crystals are too, a shift tells as much of that top as of the atom's charge. Counted from the Fermi level, as most spectra are, the line would lie higher by up to that top's real distance from the conduction band. The top is r²SCAN's, whose error differs between kinds of state, so a small shift between two crystals with unlike tops may be the functional's.", "A positive shift is a higher binding energy than the reference's. The initial-state part is from the level's depth in the ground state, and the screening part is positive where the hole is screened less well than in the reference. Satellites, vibrations and surfaces are left out.", "The level's depth is from the crystal's own cell, and the screening part from two runs of the supercell with the same settings, with the hole and without. There the hole's atom is a species of its own, and the others may have softer PAW files.", "The reference was calculated at its measured structure.", "The remaining notes are on the crystal's structure and ground state.", "r²SCAN puts Cu's and Ag's filled d levels too high, so such a compound's gap is typically 0.6 to 1.1 eV too narrow, and can close."], "structure": {"cell": {"a": 4.988, "c": 9.042}, "sites": [["Cu", "4a", 0, 0, 0], ["B", "4b", 0, 0, 0.5], ["S", "8d", 0.303, 0.25, 0.125]], "relaxed_in": "r²SCAN", "starting_structure": "a calculated one from the Materials Project"}, "values": {"binding_energy_from_the_valence_band_top_eV": 162.89, "binding_energy_shift_eV": 2.08, "initial_state_part_eV": 1.35, "screening_part_eV": 0.73, "counted_from": "the valence band's top", "reference_counted_from": "the Fermi level"}, "ground_state": {"method": "r²SCAN", "program": "our DFT code", "energy_above_hull_meV_per_atom": 0, "magnetic_order": "none"}, "run_times": {"this_property": ["Our DFT code, r²SCAN DFPT permittivity and Born charges with their ground state (8 atoms, 200 k-points, further k-points of its own for the field's response): 10 s on 16 vCPUs (AMD EPYC).", "pydefect, image-charge correction: 2 s on 4 vCPUs (AMD EPYC).", "Its runs, timed or not, include those on its reference."]}}